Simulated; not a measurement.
{"series": "Loss of an alkene from OEt in M(OEt)2, in the gas", "what_changes": "the central atom, M", "about": "These values are gathered from the members' own records, and the series may have further members that aren't given here. A pair of members is compared in the methods that have both. The methods disagree on it if two put it in opposite orders, each by more than any stated margin, and it's otherwise too close to tell if one is within that margin. Signs are counted likewise. A percentage is null where the mean size is within the margin. Agreement between methods doesn't show that they're right.", "quantities": [{"quantity": "the reaction's enthalpy at 298 K, in kJ/mol", "methods_and_checks": ["Single points, in Gaussian bases, on PBE0-D3(BJ) structures, with shared vibrational and spin–orbit terms. CCSD(T) is in a triple-zeta basis, with MP2's correction to quadruple zeta. A member may never have been made. The check that follows covers only the members that are marked as within it. On 16 measured enthalpies of reductive elimination (of H2, CH4, SiH4 or a halogen, mostly from groups 13 and 14), ωB97M-V is off by a mean of 11 kJ/mol (3.7%), and passes the marks that were set beforehand."], "members": [{"member": "Be(OEt)2", "ωB97M-V": 50.6, "PBE0-D3(BJ)": 64.7, "r²SCAN-D4": 57.9, "ωB97M(2)": 51.2, "CCSD(T)": 45.3}, {"member": "Mg(OEt)2", "ωB97M-V": 51.6, "PBE0-D3(BJ)": 66.3, "r²SCAN-D4": 59.6, "ωB97M(2)": 52.8, "CCSD(T)": 48.2}, {"member": "Ca(OEt)2", "ωB97M-V": 54.5, "PBE0-D3(BJ)": 70.3, "r²SCAN-D4": 63.8, "ωB97M(2)": 56.6, "CCSD(T)": 52.3}, {"member": "Sr(OEt)2", "ωB97M-V": 54.6, "PBE0-D3(BJ)": 70.6, "r²SCAN-D4": 63.8, "ωB97M(2)": 56.4, "CCSD(T)": 52.0}, {"member": "Ba(OEt)2", "ωB97M-V": 55.5, "PBE0-D3(BJ)": 72.0, "r²SCAN-D4": 65.1, "ωB97M(2)": 57.5, "CCSD(T)": 52.0}, {"member": "Zn(OEt)2", "ωB97M-V": 49.1, "PBE0-D3(BJ)": 62.8, "r²SCAN-D4": 57.8, "ωB97M(2)": 50.9, "CCSD(T)": 47.7}, {"member": "Cd(OEt)2", "ωB97M-V": 50.8, "PBE0-D3(BJ)": 65.0, "r²SCAN-D4": 60.3, "ωB97M(2)": 52.2, "CCSD(T)": 47.8}, {"member": "Ge(OEt)2", "ωB97M-V": 54.4, "PBE0-D3(BJ)": 67.1, "r²SCAN-D4": 61.7, "ωB97M(2)": 56.8, "CCSD(T)": 51.4}, {"member": "Sn(OEt)2", "ωB97M-V": 53.1, "PBE0-D3(BJ)": 66.2, "r²SCAN-D4": 60.4, "ωB97M(2)": 55.5, "CCSD(T)": 50.4}, {"member": "Pb(OEt)2", "ωB97M-V": 51.8, "PBE0-D3(BJ)": 65.8, "r²SCAN-D4": 60.5, "ωB97M(2)": 55.5, "CCSD(T)": 49.8}, {"member": "S(OEt)2", "ωB97M-V": 70.6, "PBE0-D3(BJ)": 82.1, "r²SCAN-D4": 78.0, "ωB97M(2)": 74.3, "CCSD(T)": 68.1}, {"member": "Se(OEt)2", "ωB97M-V": 66.5, "PBE0-D3(BJ)": 78.5, "r²SCAN-D4": 73.9, "ωB97M(2)": 70.3, "CCSD(T)": 64.6}, {"member": "Te(OEt)2", "ωB97M-V": 63.1, "PBE0-D3(BJ)": 75.7, "r²SCAN-D4": 69.5, "ωB97M(2)": 66.2, "CCSD(T)": 61.0}], "agreement": {"margin": 4.0, "all methods": {"on_each_member's_sign": {"agree": 13, "disagree": 0}, "on_each_pair's_order": {"agree": 35, "disagree": 0, "too_close_to_tell": 43}}, "PBE0-D3(BJ) against ωB97M-V": {"on_each_member's_sign": {"agree": 13, "disagree": 0}, "on_each_pair's_order": {"agree": 36, "disagree": 0, "too_close_to_tell": 42}, "mean_difference": 13.9, "mean_absolute_difference_as_percent_of_the_mean_size": 24.9, "mean_absolute_difference_in_changes_between_members_as_percent_of_their_mean_size": 25.8}, "r²SCAN-D4 against ωB97M-V": {"on_each_member's_sign": {"agree": 13, "disagree": 0}, "on_each_pair's_order": {"agree": 37, "disagree": 0, "too_close_to_tell": 41}, "mean_difference": 8.16, "mean_absolute_difference_as_percent_of_the_mean_size": 14.6, "mean_absolute_difference_in_changes_between_members_as_percent_of_their_mean_size": 17.3}, "ωB97M(2) against ωB97M-V": {"on_each_member's_sign": {"agree": 13, "disagree": 0}, "on_each_pair's_order": {"agree": 37, "disagree": 0, "too_close_to_tell": 41}, "mean_difference": 2.31, "mean_absolute_difference_as_percent_of_the_mean_size": 4.1, "mean_absolute_difference_in_changes_between_members_as_percent_of_their_mean_size": 16.8}, "CCSD(T) against ωB97M-V": {"on_each_member's_sign": {"agree": 13, "disagree": 0}, "on_each_pair's_order": {"agree": 36, "disagree": 0, "too_close_to_tell": 42}, "mean_difference": -2.74, "mean_absolute_difference_as_percent_of_the_mean_size": 4.9, "mean_absolute_difference_in_changes_between_members_as_percent_of_their_mean_size": 15.0}}}, {"quantity": "the saddle point's enthalpy over the separate reactants at 298 K, in kJ/mol", "methods_and_checks": ["Single points, in Gaussian bases, on PBE0-D3(BJ) structures, with shared vibrational and spin–orbit terms. CCSD(T) is in a triple-zeta basis, with MP2's correction to quadruple zeta. A member may never have been made. The check that follows covers only the members that are marked as within it. A check on 9 measured activation energies (of β-hydride elimination from alkyls of B, Al and Ga, and of the decay of SiH4, Si2H6 and GeH4) missed its marks, as only 5 gave a saddle in PBE0. With ωB97M-V added for such saddles, 9 of the same cases give one, and ωB97M-V is off by a mean of 10 kJ/mol (6.3%), and most on Si2H6, whose saddle lies under its products. Its changes between like molecules are 83% off, and too few are clear for a verdict."], "members": [{"member": "Be(OEt)2", "ωB97M-V": 267.8, "PBE0-D3(BJ)": 266.0, "r²SCAN-D4": 252.5, "ωB97M(2)": 269.0, "CCSD(T)": 272.5}, {"member": "Mg(OEt)2", "ωB97M-V": 257.5, "PBE0-D3(BJ)": 251.1, "r²SCAN-D4": 245.9, "ωB97M(2)": 259.0, "CCSD(T)": 261.4}, {"member": "Ca(OEt)2", "ωB97M-V": 261.2, "PBE0-D3(BJ)": 257.7, "r²SCAN-D4": 254.7, "ωB97M(2)": 264.9, "CCSD(T)": 263.9}, {"member": "Sr(OEt)2", "ωB97M-V": 250.4, "PBE0-D3(BJ)": 247.6, "r²SCAN-D4": 245.0, "ωB97M(2)": 253.3, "CCSD(T)": 251.5}, {"member": "Ba(OEt)2", "ωB97M-V": 247.5, "PBE0-D3(BJ)": 246.6, "r²SCAN-D4": 244.0, "ωB97M(2)": 250.5, "CCSD(T)": 249.0}, {"member": "Zn(OEt)2", "ωB97M-V": 251.1, "PBE0-D3(BJ)": 244.1, "r²SCAN-D4": 233.2, "ωB97M(2)": 251.9, "CCSD(T)": 253.6}, {"member": "Cd(OEt)2", "ωB97M-V": 243.9, "PBE0-D3(BJ)": 229.7, "r²SCAN-D4": 219.8, "ωB97M(2)": 244.1, "CCSD(T)": 242.5}, {"member": "Ge(OEt)2", "ωB97M-V": 264.4, "PBE0-D3(BJ)": 259.2, "r²SCAN-D4": 244.7, "ωB97M(2)": 264.4, "CCSD(T)": 266.4}, {"member": "Sn(OEt)2", "ωB97M-V": 259.2, "PBE0-D3(BJ)": 253.7, "r²SCAN-D4": 242.8, "ωB97M(2)": 259.8, "CCSD(T)": 260.8}, {"member": "Pb(OEt)2", "ωB97M-V": 250.8, "PBE0-D3(BJ)": 242.3, "r²SCAN-D4": 235.0, "ωB97M(2)": 253.3, "CCSD(T)": 252.0}, {"member": "S(OEt)2", "note": "PBE0-D3(BJ) gave no saddle here that could be followed down to both sides, so for this barrier the structures and vibrations of the saddle and the reactants are ωB97M-V's.", "ωB97M-V": 245.3, "PBE0-D3(BJ)": 227.2, "r²SCAN-D4": 202.0, "ωB97M(2)": 245.5, "CCSD(T)": 241.0}, {"member": "Se(OEt)2", "ωB97M-V": 248.9, "PBE0-D3(BJ)": 234.6, "r²SCAN-D4": 211.8, "ωB97M(2)": 248.0, "CCSD(T)": 245.7}, {"member": "Te(OEt)2", "ωB97M-V": 248.8, "PBE0-D3(BJ)": 237.5, "r²SCAN-D4": 217.8, "ωB97M(2)": 246.9, "CCSD(T)": 246.7}], "agreement": {"margin": 4.0, "all methods": {"on_each_member's_sign": {"agree": 13, "disagree": 0}, "on_each_pair's_order": {"agree": 42, "disagree": 2, "too_close_to_tell": 34}}, "PBE0-D3(BJ) against ωB97M-V": {"on_each_member's_sign": {"agree": 13, "disagree": 0}, "on_each_pair's_order": {"agree": 52, "disagree": 0, "too_close_to_tell": 26}, "mean_difference": -7.65, "mean_absolute_difference_as_percent_of_the_mean_size": 3.0, "mean_absolute_difference_in_changes_between_members_as_percent_of_their_mean_size": 70.8}, "r²SCAN-D4 against ωB97M-V": {"on_each_member's_sign": {"agree": 13, "disagree": 0}, "on_each_pair's_order": {"agree": 42, "disagree": 1, "too_close_to_tell": 35}, "mean_difference": -19.0, "mean_absolute_difference_as_percent_of_the_mean_size": 7.5, "mean_absolute_difference_in_changes_between_members_as_percent_of_their_mean_size": 158.6}, "ωB97M(2) against ωB97M-V": {"on_each_member's_sign": {"agree": 13, "disagree": 0}, "on_each_pair's_order": {"agree": 51, "disagree": 0, "too_close_to_tell": 27}, "mean_difference": 1.06, "mean_absolute_difference_as_percent_of_the_mean_size": 0.6, "mean_absolute_difference_in_changes_between_members_as_percent_of_their_mean_size": 21.8}, "CCSD(T) against ωB97M-V": {"on_each_member's_sign": {"agree": 13, "disagree": 0}, "on_each_pair's_order": {"agree": 52, "disagree": 0, "too_close_to_tell": 26}, "mean_difference": 0.785, "mean_absolute_difference_as_percent_of_the_mean_size": 1.0, "mean_absolute_difference_in_changes_between_members_as_percent_of_their_mean_size": 35.8}}}]}